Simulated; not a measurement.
{"step": "SiFCH3* → CH3* + SiF*", "face": "TaSi₂(10-12)", "about": "Part of a network of reactions for the thermal atomic layer deposition of TaSi2 on itself. The slab was cut from the crystal at rev-vdW-DF2's lattice (a = 4.800, c = 6.586 Å), and is 7.6 Å thick, with its lowest 52% of atoms held and Si outermost. In rev-vdW-DF2 it had the lowest surface energy of 24 endings of 6 low-index faces that aren't polar, each in its smallest cell, at chemical potentials midway between those of the film's equilibria with its two neighbouring solids. In rev-vdW-DF2's tests of this slab with Cl, CO and an adatom, a finer k-mesh than the energies' moved an energy of adsorption by up to 0.009 eV (0.6%), a wider cell (where the site was the same) by 0.01 eV (0.7%), and more held layers by 0.06 eV (3.8%), where the percentages are of those energies' mean size.", "method": "Plane-wave PAW DFT in our DFT code. rev-vdW-DF2 made the structures and vibrations, from starts that learned potentials proposed, and r²SCAN+rVV10, optB88-vdW and RPBE are single points on those structures. optB88-vdW is close kin to rev-vdW-DF2, so their agreement shows little, and RPBE has no dispersion, so it binds large fragments too weakly. A star marks what is adsorbed. Each fragment is alone in its cell on a clean face, where a film that grows is crowded and rough. Energies are electronic, with no zero-point energy unless they say so. The slab is Ta27Si60, with its lowest 45 atoms held, in a cell of 1.53 nm² by 25 Å, with a dipole correction. Its k-mesh is 2×2 shifted for structures and 3×3 shifted for energies, which are extrapolated from a Gaussian smearing of 0.2 eV. Each energy had a search for lower electronic states. rev-vdW-DF2's also tested for a magnet, and the other methods have spin only where it found one. Wavenumbers are with the slab held still, so by the reduced mass the stretch of a bond to one of its atoms is too low, by up to about half where that atom is much the lighter. Reactants and products are each at their lowest found, and apart, from runs that aren't among those timed here. Atoms count as bonded within 1.22 times the sum of their covalent radii plus 0.1 Å, and hollows of different stacking aren't told apart.", "search": "The learned potential PET-MAD began 18 scans and 40 guesses with the bonds half made, and refined the lowest, which it also tried at 24 other places. Another learned potential climbed from 32 copies of the lowest tops. DFT tried 3 of the lowest paths, and a lower one may exist. Moves between sites and conformers are taken to be faster than the step. One calculator jumped between all these structures, which is the likely cause of any warning on its trajectory's energy.", "known_errors": ["Against 15 barriers of small molecules on Ru, Rh, Ir and NiAl, derived from measurements (three are those of functionals that match molecular beams, one of them RPBE), the mean absolute error was 0.41 eV (46% of the mean size) in rev-vdW-DF2, 0.50 (55%) in r²SCAN+rVV10, 0.35 (39%) in optB88-vdW and 0.16 (18%) in RPBE. On average rev-vdW-DF2 put the 7 from the gas 0.56 eV (77%) too low, the 5 splittings on the surface 0.29 eV (31%) too low and the 3 recombinations 0.28 eV (22%) too high. In rev-vdW-DF2, 29 differences between them of over 0.2 eV (0.87 on average) were 58% off, and 86% had the right sign. So rev-vdW-DF2 missed our pass mark (0.2 eV and 25%, with differences under 50% off and 85% right in sign). RPBE met it. Trends between faces are barely tested. No measured case had a halogen, a precursor or a large ligand, or was on Mo or a silicide.", "A random 162 steps were searched again on PET-MAD alone, about three times as hard and from another seed. In rev-vdW-DF2 its top was over 0.1 eV lower (about 14% of a typical barrier) in 24, and that much higher in 11. Only 10 of the lower ones were converged saddles that lead to the products, and those were at most 0.5 eV lower.", "As a test of the program alone, VASP made r²SCAN+rVV10 single points on the same structures for 1099 steps of smaller fragments without spin. Its barriers differed from our DFT code's by a mean 0.004 eV (0.6% of their mean size), and by at most 0.03."], "outcome": "The top is a saddle that was converged on DFT's forces, with a negative curvature along its mode. DFT relaxations from its two sides gave the structures before and after it. Those could stop at 0.05 eV/Å, so either may be a shelf and no true minimum.", "top_above_the_reactants_eV": {"rev-vdW-DF2": 0.84, "r²SCAN+rVV10": 0.94, "optB88-vdW": 0.97, "RPBE": 1.16, "range": "0.32 eV, 33% of their mean size (0.13 eV without RPBE)"}, "reaction_energy_eV": {"rev-vdW-DF2": -0.31, "r²SCAN+rVV10": -0.39, "optB88-vdW": -0.17, "RPBE": -0.06, "range": "0.33 eV, 142% of their mean size (0.22 eV without RPBE)", "signs": "agree"}, "rates": {"about": "By transition-state theory, at kT/h over the highest in free energy of the top and the two sides, with no tunnelling, diffusion or count of equivalent paths. Where two fragments meet, a constant is per site, and is to be multiplied by both coverages. The adsorbate's atoms vibrate harmonically on a rigid slab, with imaginary modes and those under 50 cm⁻¹ raised to that, which understates the entropy of what is loosely bound.", "°C": [200, 300, 400], "forward": {"rev-vdW-DF2_zero_point_change_to_the_top_eV": -0.03, "rev-vdW-DF2_prefactor_over_the_top_at_300_°C_per_s": "6.3e+11", "log10_rate_constant_per_s": {"rev-vdW-DF2": [3.2, 4.7, 5.8], "r²SCAN+rVV10": [2.1, 3.8, 5.0], "optB88-vdW": [1.8, 3.6, 4.8], "RPBE": [-0.2, 1.9, 3.4], "range": [3.4, 2.8, 2.4], "range_without_RPBE": [1.4, 1.1, 1.0]}}, "backward": {"rev-vdW-DF2_zero_point_change_to_the_top_eV": -0.01, "rev-vdW-DF2_prefactor_over_the_top_at_300_°C_per_s": "4.3e+12", "log10_rate_constant_per_s": {"rev-vdW-DF2": [0.5, 2.6, 4.1], "r²SCAN+rVV10": [-1.5, 1.0, 2.7], "optB88-vdW": [0.6, 2.8, 4.2], "RPBE": [-0.3, 2.0, 3.6], "range": [2.1, 1.8, 1.5], "range_without_RPBE": [2.1, 1.8, 1.5]}}}, "in_rev-vdW-DF2": {"apart": {"SiFCH3*": "Si to 1 Si and 1 Ta", "CH3*": "C to 1 Si and 1 Ta; H to 1 Ta", "SiF*": "Si to 2 Si and 2 Ta"}, "along_the_path": {"before": {"eV_against_the_top_on_the_structures_mesh": -0.54, "parting_C1–Si5_Å": 1.9, "bonded": "Si to 1 Si and 2 Ta"}, "top": {"eV_against_the_top_on_the_structures_mesh": 0.0, "parting_C1–Si5_Å": 2.45, "bonded": "C to 1 Ta; Si to 2 Si and 2 Ta"}, "after": {"eV_against_the_top_on_the_structures_mesh": -0.03, "parting_C1–Si5_Å": 2.78, "bonded": "C to 1 Ta; Si to 2 Si and 2 Ta"}}, "at_the_top": {"bonds_to_the_slab_Å": {"C1–Ta(s)": [2.46], "Si5–Si(s)": [2.47, 2.5], "Si5–Ta(s)": [2.56, 2.66]}, "own_bonds_Å": {"C1–H2": 1.1, "C1–H3": 1.1, "C1–H4": 1.1, "Si5–F6": 1.62}, "bader_charge_e": -0.51, "bader_charges_e": {"C1": -0.48, "H2": 0.01, "H3": 0.01, "H4": 0.01, "Si5": 0.79, "F6": -0.86}, "work_function_eV": {"clean": 4.94, "with_it": 4.97}, "d_band_centre_of_the_bonded_atoms_when_clean_eV": 0.59, "largest_move_of_a_slab_atom_Å": 0.3, "wavenumbers_cm-1": "108i 113 148 172 215 243 265 314 358 593 691 820 1183 1385 1388 2879 2938 2982", "structure_Å": "C1 0.00 0.00 1.32; H2 -0.96 0.10 1.85; H3 0.20 -1.08 1.27; H4 0.78 0.44 1.96; Si5 -0.84 2.12 0.43; F6 -1.19 2.42 1.99; Ta(s) 0.43 0.49 -1.06; Ta(s) -2.54 1.64 -1.54; Si(s) -1.69 4.19 -0.68; Si(s) 1.32 3.01 -0.37"}}, "run_times": ["a search for a fragment's poses with the learned potential PET-MAD (93 atoms): 589 s on 16 vCPUs (Intel Xeon).", "a search for a step's saddles with the learned potential PET-MAD (93 atoms): 848 s on 16 vCPUs (AMD EPYC).", "rev-vdW-DF2 search for a saddle and its ends in our DFT code, with the learned potential PET-MAD choosing the steps, 2 runs (93 atoms): 567 to 655 s each on 16 vCPUs (AMD EPYC).", "rev-vdW-DF2 relaxation of a slab in our DFT code (87 atoms): 36 s on 16 vCPUs (AMD EPYC).", "rev-vdW-DF2 single point on a slab in our DFT code, with a search for lower electronic states, 3 runs (87 to 93 atoms): 24 to 487 s each on 16 vCPUs (AMD EPYC, Intel Xeon).", "r²SCAN+rVV10 single point on a slab in our DFT code, with a search for lower electronic states, 2 runs (87 to 93 atoms): 135 to 694 s each on 16 vCPUs (AMD EPYC, Intel Xeon).", "optB88-vdW single point on a slab in our DFT code, with a search for lower electronic states, 2 runs (87 to 93 atoms): 43 to 79 s each on 16 vCPUs (AMD EPYC).", "RPBE single point on a slab in our DFT code, with a search for lower electronic states, 2 runs (87 to 93 atoms): 48 to 227 s each on 16 vCPUs (AMD EPYC, Intel Xeon).", "searches for saddles and their ends with a learned potential, and not DFT (93 atoms): 6 s on one shared H100.", "rev-vdW-DF2 force constants of an adsorbate by finite differences in our DFT code (93 atoms): 980 s on 16 vCPUs (AMD EPYC)."]}